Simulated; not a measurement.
{"formula": "Na3Sn2ClF6", "space_group": "R-3c", "property": "the band gap in the modified Becke–Johnson potential, a semilocal stand-in for a hybrid", "method": {"name": "the mBJ potential, starting from the crystal as relaxed in r²SCAN", "program": "VASP 6.6.1", "run_in": "mBJ", "in_general": "Tran and Blaha's potential (2009) is made for gaps. It is self-consistent on the ground state's structure and magnetic order, without spin–orbit coupling. In our tests against measured gaps, it erred by 0.2 eV without bias for 29 common s–p semiconductors, where r²SCAN was 0.55 too low. mBJ averaged 0.7 too low for wide-gap insulators, 0.4 for empty d shells and 1.3 for copper(I). Open d shells can be far off. VASP gives the potential and its levels, and our own scripts find the band edges.", "caveats": ["The authors of mBJ fitted its two parameters to the measured band gaps of 23 solids, and this crystal may have been among them."]}, "structure": {"cell": {"a": 5.722, "c": 42.993}, "sites": [["Na", "6b", 0, 0, 0], ["Na", "12c", 0, 0, 0.1844], ["Sn", "12c", 0, 0, 0.1081], ["Cl", "6a", 0, 0, 0.25], ["F", "36f", 0.0434, 0.418, 0.3069]], "relaxed_in": "r²SCAN", "starting_structure": "a calculated one from the Materials Cloud three-dimensional crystals database, as copied in the data set Massive Atomic Diversity"}, "values": {"band_gap_in_mBJ_in_eV": 4.22, "excess_of_the_least_direct_gap_over_the_band_gap_in_mBJ_in_eV": 0.23}, "notes_on_the_results": {"notes": ["Band gap in mBJ, by VASP, on the structure that r²SCAN gave: 4.22 eV, indirect, from Γ to a point near k = (0.32, 0.34, 1). The least direct gap is 4.45 eV, at Γ. Here k is in the reciprocal axes of the conventional cell.", "The potential's strength c, which follows from the cell's mean of |∇ρ|/ρ, is 1.46. Becke and Johnson's own potential has c = 1.", "Band gap in r²SCAN itself, by our DFT code in the ground state: 3.66 eV, indirect, from the zone-boundary point k = (0, 0.5, 1) to a point near k = (0.32, 0.33, 1.12)."]}, "run_times": {"this_calculation": ["VASP, mBJ ground state and band-edge search (24 atoms, 32 k-points): 8.2 min on 16 vCPUs (AMD EPYC)."]}}